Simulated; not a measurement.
{"material": "amorphous La₄₅Si₃₄Al₂₁ oxide", "family": "amorphous high-κ oxides", "design": {"base": "La", "second": "Si", "second_percent": 34, "third": "Al", "third_percent": 21, "fourth": null, "fourth_percent": 0, "nitrogen": 0}, "nominal_atomic_percent": {"Al": 7.87, "La": 16.85, "O": 62.55, "Si": 12.73}, "method": "One cell of this glass, which learned potentials quenched from the melt and DFT then relaxed. One cell's values scatter about the glass's. Springs kept the hot anions from pairing. So fast a quench leaves more disorder than a real glass has, and the composition may really crystallise or unmix. VASP then calculated the cells in r²SCAN+rVV10 at one k-point, without spin. A cell counts as relaxed if no force is over 0.15 eV/Å. A learned potential proposes how the ions follow a strain or a field, and directions in which it slides are pinned. That can leave one cell's modulus a fifth too high. The moduli are Voigt's averages, an upper bound. Neighbours are counted within 1.32 times the cation's usual distance to its three nearest anions, and their means are over the cations. The mean bond length averages each kind of bond's median. The formation energy is from the elements' crystals and molecules, whose runs had their own cutoff and k-meshes, with no correction. The electrons' responses are plain r²SCAN's. The spectrum is of independent electrons on a finer mesh, with the empty bands raised by HSE06's shift. Tauc's line is fitted where α is 30,000 to 200,000 per cm, and no gap is given where it ends well below the cells' lowest transitions. The index is at 633 nm, from ε∞ in a finite field, with that spectrum's dispersion.", "check_against_measurements": {"summary": "Against measurements on dense films and bulk glasses of oxides and oxynitrides, this method's mean error, and its root-mean-square error in a change, were: density 1% low and 5% (45 cases); Young's modulus 18% low and 21% (29 cases); index 1% high and 3% (34 cases); dielectric constant κ 3% low and 37% (76 cases); Tauc gap 13% low and 23% (31 cases, and 1 with no value). Over amorphous materials of all sorts, they were 1% high and 2% for 50 bond lengths, and 1% high and 13% for 53 coordination numbers. No formation energy or thermal conductivity was compared.", "properties": {"density": {"bar": "met", "least_change_taken_as_resolved": "12%"}, "Young's modulus": {"bar": "missed, with an error in a change of 21% (23% among films), against a bar of 11% and 64% for predicting no change", "least_change_taken_as_resolved": "26%"}, "refractive index": {"bar": "missed, with an error in a change of 4.1% among films, against a bar of 3.5% and 19% for predicting no change", "least_change_taken_as_resolved": "7%"}, "dielectric constant κ": {"bar": "missed, with an error in a change of 37% (45% among films), against a bar of 15% and 90% for predicting no change", "least_change_taken_as_resolved": "57%"}, "Tauc gap": {"bar": "missed, with an error in a change of 23%, against a bar of 9% and 39% for predicting no change", "least_change_taken_as_resolved": "26%"}, "mean bond length": {"bar": "missed, with an error in a change of 2.7% among films, against a bar of 2% and 22% for predicting no change", "least_change_taken_as_resolved": "4%"}, "mean coordination number": {"bar": "missed, with an error in a change of 13% (15% among films), against a bar of 10% and 69% for predicting no change", "least_change_taken_as_resolved": "17%"}}}, "atoms_in_the_cell": {"Al": 8, "La": 16, "O": 62, "Si": 13}, "density_g_per_cm3": 4.612, "youngs_modulus_gpa": 95.159, "mean_coordination": 5.514, "mean_bond_length_angstrom": 2.178, "formation_energy_ev_per_atom": -3.426, "static_dielectric_constant": 14.01, "refractive_index": 1.815, "tauc_gap_ev": 6.178, "bulk_modulus_gpa": 85.559, "shear_modulus_gpa": 36.192, "electronic_dielectric_constant": 3.231, "hse06_gap_between_levels_at_gamma_ev": 5.485, "failures": [], "structure_from_the_learned_potential": {"cubic_cell_side_angstrom": 11.136, "positions_angstrom": {"Al": [[3.002, 3.898, 7.454], [8.464, 3.474, 6.522], [9.696, 1.254, 8.254], [7.582, 0.153, 9.9], [1.013, 3.847, 0.644], [9.117, 10.918, 5.285], [4.552, 10.774, 2.34], [9.201, 8.043, 4.422]], "La": [[7.098, 3.503, 10.758], [10.383, 5.02, 8.9], [9.615, 5.055, 3.307], [4.276, 0.89, 9.294], [6.25, 9.51, 7.285], [1.956, 9.992, 0.222], [1.044, 9.111, 4.87], [1.979, 6.053, 3.217], [3.962, 5.131, 10.91], [7.341, 2.203, 3.606], [5.75, 6.039, 3.098], [9.806, 8.833, 1.139], [0.292, 2.506, 5.789], [10.211, 8.912, 8.292], [5.374, 8.466, 10.758], [2.73, 8.046, 7.968]], "O": [[6.292, 10.922, 2.763], [9.131, 1.741, 10.127], [2.656, 3.228, 0.726], [8.007, 7.835, 7.387], [3.798, 5.97, 1.803], [6.369, 6.115, 0.624], [2.482, 2.825, 8.796], [10.618, 6.54, 7.019], [8.636, 10.931, 8.505], [1.006, 9.316, 7.123], [8.661, 5.332, 10.52], [8.178, 8.948, 3.244], [10.663, 7.405, 3.732], [0.663, 1.259, 3.908], [6.431, 1.535, 9.95], [3.495, 9.842, 9.456], [10.983, 9.64, 10.465], [0.323, 3.05, 10.373], [8.372, 5.117, 7.123], [5.865, 5.051, 9.228], [9.792, 9.315, 5.482], [8.302, 2.336, 1.401], [5.153, 7.542, 8.528], [2.025, 0.922, 10.396], [4.21, 9.484, 1.247], [9.33, 0.468, 3.643], [9.182, 3.257, 4.927], [2.703, 3.166, 5.788], [3.709, 5.525, 7.85], [1.786, 6.891, 5.758], [5.755, 8.689, 4.133], [3.289, 2.787, 3.178], [7.229, 4.373, 3.218], [0.241, 10.124, 2.637], [9.832, 0.812, 6.438], [2.882, 7.379, 10.425], [4.097, 9.017, 6.153], [1.442, 5.306, 10.867], [3.164, 8.007, 3.84], [6.102, 6.122, 6.608], [4.669, 3.051, 7.532], [0.331, 4.891, 4.937], [0.345, 1.299, 8.372], [8.764, 6.6, 1.686], [0.361, 4.411, 2.119], [4.105, 4.915, 4.388], [8.137, 6.739, 4.981], [9.574, 2.999, 7.781], [7.982, 7.972, 10.761], [7.35, 10.58, 5.16], [8.387, 10.942, 0.382], [1.238, 4.67, 7.339], [5.301, 0.587, 7.093], [5.153, 3.355, 1.192], [7.089, 2.446, 6.422], [3.983, 0.991, 1.407], [0.431, 7.164, 9.477], [0.908, 7.599, 1.052], [10.589, 1.093, 1.374], [5.082, 2.385, 4.976], [6.269, 10.137, 9.515], [3.816, 10.505, 3.921]], "Si": [[1.244, 2.004, 9.509], [7.727, 6.482, 6.558], [7.942, 6.498, 0.29], [3.804, 2.569, 1.656], [4.159, 9.048, 4.542], [0.692, 5.81, 6.242], [5.524, 2.097, 6.574], [1.348, 6.927, 10.797], [6.919, 9.816, 3.761], [9.174, 1.244, 0.556], [3.793, 3.357, 4.602], [10.822, 0.495, 2.906], [5.283, 5.971, 8.038]]}}, "structure_relaxed_by_dft": {"cubic_cell_side_angstrom": 11.097, "positions_angstrom": {"Al": [[2.989, 3.887, 7.424], [8.426, 3.463, 6.52], [9.668, 1.252, 8.235], [7.578, 0.163, 9.896], [0.948, 3.818, 0.644], [9.111, 10.889, 5.262], [4.52, 10.725, 2.338], [9.2, 8.02, 4.387]], "La": [[7.074, 3.501, 10.756], [10.356, 5.01, 8.874], [9.538, 5.032, 3.303], [4.272, 0.859, 9.302], [6.242, 9.496, 7.28], [1.938, 9.979, 0.27], [1.08, 9.115, 4.846], [1.94, 6.036, 3.188], [3.888, 5.066, 10.815], [7.318, 2.186, 3.626], [5.671, 6.03, 3.082], [9.771, 8.808, 1.143], [0.294, 2.495, 5.783], [10.188, 8.912, 8.251], [5.341, 8.416, 10.714], [2.721, 8.021, 7.941]], "O": [[6.255, 10.911, 2.764], [9.103, 1.707, 10.096], [2.581, 3.197, 0.723], [7.988, 7.831, 7.337], [3.747, 5.887, 1.766], [6.328, 6.12, 0.609], [2.5, 2.87, 8.819], [10.585, 6.548, 6.998], [8.61, 10.883, 8.484], [1.025, 9.334, 7.089], [8.641, 5.321, 10.498], [8.171, 8.948, 3.227], [10.664, 7.4, 3.688], [0.719, 1.223, 3.928], [6.421, 1.54, 9.925], [3.501, 9.783, 9.445], [10.948, 9.64, 10.437], [0.281, 3.03, 10.325], [8.362, 5.109, 7.104], [5.84, 5.022, 9.193], [9.784, 9.288, 5.455], [8.315, 2.357, 1.424], [5.157, 7.52, 8.477], [2.008, 0.912, 10.345], [4.208, 9.399, 1.28], [9.339, 0.464, 3.616], [9.133, 3.241, 4.919], [2.684, 3.126, 5.77], [3.691, 5.515, 7.808], [1.785, 6.89, 5.737], [5.765, 8.671, 4.142], [3.28, 2.73, 3.152], [7.147, 4.346, 3.186], [0.295, 10.099, 2.585], [9.801, 0.812, 6.427], [2.881, 7.301, 10.373], [4.084, 8.983, 6.146], [1.363, 5.279, 10.828], [3.205, 7.934, 3.82], [6.096, 6.089, 6.563], [4.645, 3.051, 7.498], [0.323, 4.882, 4.914], [0.368, 1.336, 8.299], [8.704, 6.6, 1.706], [0.307, 4.388, 2.119], [4.083, 4.869, 4.371], [8.138, 6.712, 4.939], [9.524, 2.992, 7.783], [7.979, 7.971, 10.715], [7.346, 10.583, 5.144], [8.375, 10.915, 0.432], [1.232, 4.655, 7.31], [5.254, 0.569, 7.081], [5.09, 3.277, 1.098], [7.065, 2.419, 6.413], [3.894, 0.93, 1.366], [0.418, 7.174, 9.437], [0.913, 7.595, 1.047], [10.611, 1.136, 1.373], [5.058, 2.337, 4.956], [6.249, 10.125, 9.513], [3.774, 10.452, 3.914]], "Si": [[1.248, 2.019, 9.468], [7.719, 6.467, 6.517], [7.909, 6.496, 0.29], [3.744, 2.518, 1.615], [4.162, 9.0, 4.536], [0.689, 5.804, 6.215], [5.497, 2.078, 6.558], [1.332, 6.903, 10.754], [6.911, 9.808, 3.754], [9.174, 1.254, 0.577], [3.771, 3.31, 4.577], [10.836, 0.504, 2.893], [5.273, 5.943, 7.992]]}}, "run_times": ["melt and quench on the learned potential PET-MAD-S 1.6 (with VASP's single points, to correct its pressure), 6 runs (99 to 104 atoms): 4,815 to 7,504 s each on 4 vCPUs (AMD EPYC, Intel Xeon).", "r²SCAN+rVV10 relaxation in VASP, 6 runs (99 to 104 atoms): 490 to 2,564 s each on 16 vCPUs (AMD EPYC).", "r²SCAN response to a field in VASP, 4 runs (99 to 104 atoms): 2,390 to 3,701 s each on 16 vCPUs (AMD EPYC).", "r²SCAN response to a field in VASP (again, by damped steps, as the Born charges had missed their sum rule) (99 atoms): 3,127 s on 16 vCPUs (AMD EPYC).", "r²SCAN+rVV10 force constants in VASP, 4 runs (99 to 104 atoms): 905 to 1,686 s each on 16 vCPUs (AMD EPYC).", "r²SCAN+rVV10 elastic constants in VASP, 6 runs (99 to 104 atoms): 1,369 to 3,538 s each on 16 vCPUs (AMD EPYC, Intel Xeon).", "HSE06 levels in VASP, 4 runs (99 to 104 atoms): 354 to 445 s each on 16 vCPUs (AMD EPYC).", "r²SCAN optical spectrum in VASP, 4 runs (99 to 104 atoms): 735 to 1,317 s each on 16 vCPUs (AMD EPYC, Intel Xeon).", "r²SCAN response to a field in VASP (again, by damped steps, as the Born charges had missed their sum rule), with no result: 10,067 s on 16 vCPUs (AMD EPYC)."]}